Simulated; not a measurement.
{"formula": "CeHg3Se2F6", "space_group": "C2/m", "property": "band gap under pressure", "method": {"name": "r²SCAN+rVV10, from cells of slightly less and more volume with the shape and atoms relaxed, at 0 K", "program": "dft", "known_error": "In our tests of r²SCAN on nine mostly stiff crystals without moments, the gap's dE/d ln V was on average 1.0 eV from the measured one and its dE/dP 7 meV per GPa, though a soft crystal's error per GPa can be many times that."}, "notes": ["The slopes leave out spin–orbit coupling, which can change them.", "The remaining notes are on the crystal's structure and ground state.", "The gap of a halide in r²SCAN+rVV10 is typically 25 to 35% too narrow, by our tests."], "caution": "Some of these results are doubtful; see the notes after them.", "values": {"gap_slope_with_pressure_meV_per_GPa": -46.6, "gap_slope_with_log_volume_eV": 2.54, "least_direct_gap_slope_with_log_volume_eV": 2.03, "hydrostatic_bulk_modulus_GPa": 54.5}, "structure": {"cell": {"a": 13.074, "b": 8.156, "c": 4.071, "beta": 92.66}, "sites": [["Ce", "2a", 0, 0, 0], ["Hg", "2d", 0, 0.5, 0.5], ["Hg", "4f", 0.25, 0.25, 0.5], ["Se", "4i", 0.3241, 0, 0.241], ["F", "4i", 0.0949, 0, 0.538], ["F", "8j", 0.1012, 0.2127, 1.0518]], "relaxed_in": "r²SCAN+rVV10", "starting_structure": "a calculated one from the Alexandria database"}, "ground_state": {"method": "r²SCAN+rVV10", "program": "dft", "energy_above_hull_meV_per_atom": 6, "band_gap_eV": 1.45, "band_gap_with_spin_orbit_eV": 1.4, "magnetic_order": "none"}, "notes_on_the_results": {"notes": ["With 2% less and more volume (steps of 0.02 in ln V), and the shape and atoms relaxed, the pressure changes by +1.16 and −1.02 GPa, which is a bulk modulus of 54.5 GPa. Each 1% of volume changes a by 0.21%, b by 0.23% and c by 0.55%, and the angles too.", "The r²SCAN+rVV10 gap changes by −51 meV when squeezed and by +51 meV when stretched, so dE/d ln V is 2.54 eV and dE/dP is −46.6 meV per GPa.", "The least direct gap changes by −43 meV when squeezed and by +38 meV when stretched, so its dE/d ln V is 2.03 eV and its dE/dP is −37.4 meV per GPa.", "Its elastic constants didn't settle whether the structure is mechanically stable, and these results are for it with its symmetry kept.", "The remaining notes are on the crystal's structure and ground state.", "The crystal's relaxation moved far from the starting structure.", "The crystal's strongest bonds, judged by their lengths, formed layers before its relaxation, and now form a three-dimensional network.", "The crystal lies 6 meV per atom above another structure of this formula, one from our own calculations in space group P321."]}, "run_times": {"this_property": ["r²SCAN+rVV10 relaxation in a fixed cell, 9 runs (12 atoms, 189 k-points): from 10 s (4 steps) to 24 s (5 steps) on 16 vCPUs, summing to 2.7 min.", "r²SCAN+rVV10 single point with band energies, 3 runs (12 atoms, 45 k-points, bands at 52 k-points): 4 to 11 s each on 16 vCPUs, summing to 21 s.", "Together these used 49 vCPU-minutes."]}}